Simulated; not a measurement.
{"material": "amorphous Ge₄₄Ag₂₁Te₃₅", "family": "infrared chalcogenide glasses", "design": {"base": "Ge", "second": "Te", "second_percent": 35, "third": "Ag", "third_percent": 21, "fourth": null, "fourth_percent": 0}, "nominal_atomic_percent": {"Ag": 21.0, "Ge": 44.0, "Te": 35.0}, "method": "One cell of this glass, which learned potentials quenched from the melt and DFT then relaxed. One cell's values scatter about the glass's. The melts were cooled under a load, which was chosen to bring six trial glasses near their measured densities. So fast a quench leaves more disorder than a real glass has, and the composition may really crystallise or unmix. VASP then calculated the cells in r²SCAN+rVV10 at one k-point, without spin. A cell counts as relaxed if no force is over 0.15 eV/Å. A learned potential proposes how the ions follow a strain or a field, and directions in which it slides are pinned. That can leave one cell's modulus a fifth too high. The moduli are Voigt's averages, an upper bound. Neighbours are counted within 0.4 Å of the sum of their covalent radii but not across four-membered rings, and their means are over the atoms. The mean bond length averages each kind of bond's median. The formation energy is from the elements' crystals and molecules, whose runs had their own cutoff and k-meshes, with no correction. The electrons' responses are plain r²SCAN's. The spectrum is of independent electrons on a finer mesh, with the empty bands raised by HSE06's shift. Tauc's line is fitted where α is 100,000 to 400,000 per cm. The index is at 1550 nm, from that spectrum alone. The index leaves out the defects' absorption, below the Tauc gap or under 0.25 eV in r²SCAN. A nearly gapless cell's index can be a fifth from the others'.", "check_against_measurements": {"summary": "Against measurements on chalcogenide films and glasses, this method's mean error, and its root-mean-square error in a change, were: density 3% low and 4% (32 cases, and 1 with no value); Young's modulus 14% low and 20% (32 cases); index 7% high and 11% (18 cases); dielectric constant κ 4% high and 24% (8 cases, and 2 with no value); Tauc gap 22% low and 29% (27 cases). Over amorphous materials of all sorts, they were 1% high and 2% for 50 bond lengths, and 1% high and 13% for 53 coordination numbers. Between like materials the Tauc gap did no better than predicting no change. There were too few cases to judge dielectric constant κ. No formation energy or thermal conductivity was compared.", "properties": {"density": {"bar": "met", "least_change_taken_as_resolved": "10%"}, "Young's modulus": {"bar": "missed, with an error in a change of 20%, against a bar of 13% and 44% for predicting no change", "least_change_taken_as_resolved": "22%"}, "refractive index": {"bar": "missed, with an error in a change of 11%, against a bar of 3.5% and 22% for predicting no change", "least_change_taken_as_resolved": "13%"}, "mean bond length": {"bar": "missed, with an error in a change of 2.7% among films, against a bar of 2% and 22% for predicting no change", "least_change_taken_as_resolved": "4%"}, "mean coordination number": {"bar": "missed, with an error in a change of 13% (15% among films), against a bar of 10% and 69% for predicting no change", "least_change_taken_as_resolved": "17%"}}, "failed": {"Tauc gap, between like materials": "an error in a change of 29%, against a bar of 9% and 24% for predicting no change"}}, "atoms_in_the_cell": {"Ag": 22, "Ge": 45, "Te": 36}, "density_g_per_cm3": 6.158, "youngs_modulus_gpa": 40.433, "mean_coordination": 4.252, "mean_bond_length_angstrom": 2.726, "formation_energy_ev_per_atom": 0.077, "bulk_modulus_gpa": 34.38, "shear_modulus_gpa": 15.504, "failures": [], "structure_from_the_learned_potential": {"cubic_cell_side_angstrom": 13.939, "positions_angstrom": {"Ag": [[1.05, 7.94, 9.642], [3.295, 8.135, 7.43], [0.481, 4.667, 1.588], [4.404, 10.663, 6.199], [6.36, 8.954, 7.334], [1.683, 2.071, 1.553], [13.24, 6.122, 13.291], [11.554, 13.753, 2.142], [9.876, 4.038, 12.609], [1.526, 5.755, 7.942], [13.626, 8.577, 1.618], [9.796, 12.842, 7.565], [5.135, 7.862, 5.088], [0.302, 3.216, 8.529], [11.657, 4.189, 1.067], [11.08, 10.126, 4.694], [8.244, 13.088, 9.809], [13.784, 5.386, 10.376], [8.82, 6.939, 11.959], [0.672, 13.603, 3.329], [1.891, 6.095, 12.163], [5.619, 3.645, 13.358]], "Ge": [[2.947, 8.165, 0.541], [6.037, 12.626, 6.138], [9.345, 10.825, 9.534], [5.883, 2.008, 1.326], [1.138, 10.041, 11.549], [3.34, 13.579, 3.596], [7.184, 0.12, 2.304], [1.076, 10.209, 6.466], [10.852, 0.151, 9.644], [7.558, 1.014, 11.275], [0.038, 2.183, 5.176], [0.272, 6.431, 5.074], [11.63, 10.252, 8.861], [8.627, 3.538, 3.963], [9.781, 11.312, 12.007], [0.101, 7.986, 7.045], [6.717, 8.266, 1.293], [3.246, 6.287, 2.112], [4.59, 1.136, 9.269], [11.302, 10.237, 13.613], [4.243, 11.228, 3.213], [4.759, 5.803, 9.381], [4.435, 8.656, 12.524], [0.835, 1.76, 12.919], [10.622, 13.677, 12.053], [5.664, 0.22, 4.265], [6.921, 8.616, 12.773], [11.816, 2.215, 8.743], [7.872, 11.767, 1.713], [8.931, 7.288, 1.813], [2.249, 1.5, 8.614], [13.587, 11.225, 13.216], [7.84, 3.119, 10.064], [9.911, 3.789, 8.937], [2.425, 5.465, 4.362], [10.175, 7.205, 8.021], [6.5, 10.11, 2.888], [3.066, 10.504, 1.181], [13.578, 0.157, 6.876], [0.858, 8.182, 13.254], [11.699, 8.832, 6.853], [1.983, 11.384, 8.602], [6.406, 13.778, 8.27], [7.447, 9.287, 5.038], [3.553, 7.851, 10.339]], "Te": [[5.775, 6.313, 2.785], [8.199, 8.453, 9.3], [3.789, 0.343, 1.068], [13.041, 2.084, 2.672], [5.903, 2.903, 3.913], [9.041, 1.346, 13.414], [6.421, 2.607, 7.887], [13.257, 11.891, 5.248], [2.989, 4.451, 0.288], [10.496, 11.216, 2.072], [4.509, 10.149, 9.104], [4.049, 5.634, 6.44], [6.734, 5.143, 11.379], [2.608, 4.31, 10.209], [9.525, 7.722, 4.32], [12.949, 12.444, 9.447], [0.572, 11.19, 1.76], [2.665, 9.345, 4.407], [13.05, 4.446, 6.315], [2.477, 2.847, 4.4], [12.547, 8.774, 10.804], [10.764, 7.636, 13.843], [8.539, 11.727, 5.423], [12.724, 3.526, 12.365], [9.326, 1.012, 3.422], [2.689, 13.365, 6.906], [9.013, 5.163, 6.881], [12.71, 6.417, 2.923], [12.84, 13.809, 13.51], [8.903, 4.659, 1.377], [10.989, 5.835, 10.174], [3.648, 11.214, 12.667], [5.038, 1.227, 11.831], [1.596, 0.193, 10.832], [7.342, 11.338, 13.051], [11.009, 1.15, 6.425]]}}, "structure_relaxed_by_dft": {"cubic_cell_side_angstrom": 14.027, "positions_angstrom": {"Ag": [[1.184, 7.93, 9.199], [3.521, 8.376, 7.467], [0.398, 4.754, 1.535], [4.415, 10.91, 6.281], [6.477, 9.361, 7.362], [1.678, 2.131, 1.806], [13.146, 6.141, 13.347], [12.013, 13.598, 2.485], [9.956, 4.017, 12.624], [1.583, 5.414, 7.939], [13.717, 8.931, 2.161], [10.372, 12.681, 7.489], [5.318, 7.981, 5.234], [0.164, 3.159, 8.878], [11.683, 4.13, 0.948], [11.606, 9.572, 4.228], [8.56, 13.32, 9.532], [13.886, 5.641, 10.484], [8.827, 6.836, 12.019], [0.741, 13.767, 3.547], [1.76, 6.127, 12.58], [5.272, 3.334, 13.12]], "Ge": [[2.801, 8.196, 0.594], [6.283, 12.673, 6.124], [9.435, 10.905, 9.617], [5.872, 1.99, 1.212], [1.273, 9.705, 11.543], [3.423, 13.674, 3.712], [7.248, 0.145, 2.238], [0.949, 10.397, 6.368], [11.019, 0.132, 9.821], [7.683, 1.035, 11.115], [0.044, 2.288, 5.235], [0.246, 6.476, 5.114], [11.73, 10.237, 8.918], [8.669, 3.597, 3.812], [9.89, 11.377, 12.084], [0.021, 8.144, 6.931], [6.704, 8.365, 1.24], [3.281, 6.364, 2.188], [4.571, 1.105, 9.228], [11.407, 10.345, 13.735], [4.297, 11.3, 3.292], [4.742, 5.978, 9.543], [4.417, 8.65, 12.688], [0.715, 1.746, 13.18], [10.794, 13.74, 12.206], [5.811, 0.175, 4.263], [6.965, 8.609, 12.762], [11.784, 2.223, 8.818], [7.918, 11.877, 1.603], [8.96, 7.397, 1.726], [2.111, 1.446, 8.896], [13.821, 11.028, 13.312], [7.721, 3.22, 10.039], [9.868, 3.802, 9.015], [2.449, 5.588, 4.47], [10.217, 7.228, 8.025], [6.552, 10.231, 2.824], [3.11, 10.532, 1.284], [13.608, 0.264, 6.892], [0.551, 8.281, 13.619], [11.691, 8.949, 6.788], [1.882, 11.307, 8.644], [6.409, 13.782, 8.309], [7.533, 9.427, 4.982], [3.487, 8.055, 10.424]], "Te": [[5.814, 6.483, 2.874], [8.202, 8.556, 9.285], [3.669, 0.347, 1.129], [13.065, 2.214, 2.748], [5.959, 2.862, 3.843], [9.087, 1.369, 13.324], [6.274, 2.726, 7.907], [13.09, 12.086, 5.261], [2.987, 4.415, 0.472], [10.517, 11.252, 2.094], [4.557, 10.402, 9.265], [4.096, 5.792, 6.543], [6.643, 5.106, 11.549], [2.573, 4.552, 10.434], [9.396, 7.646, 4.291], [13.088, 12.452, 9.382], [0.649, 11.433, 1.822], [2.725, 9.424, 4.516], [13.237, 4.515, 6.502], [2.515, 2.957, 4.609], [12.819, 8.644, 10.789], [10.824, 7.76, 13.856], [8.75, 11.81, 5.441], [12.804, 3.539, 12.362], [9.522, 1.171, 2.982], [2.491, 13.434, 7.098], [9.147, 5.094, 6.857], [12.819, 6.555, 2.938], [12.895, 13.796, 13.745], [8.947, 4.775, 1.268], [10.929, 5.834, 10.266], [3.776, 11.251, 12.888], [5.159, 0.836, 11.805], [1.625, 0.145, 11.158], [7.425, 11.416, 13.03], [10.918, 1.211, 6.475]]}}, "run_times": ["melt and quench on the learned potential PET-MAD-S 1.6 (with VASP's single points, to correct its pressure), 6 runs (97 to 103 atoms): 5,592 to 7,290 s each on 4 vCPUs (AMD EPYC).", "r²SCAN+rVV10 relaxation in VASP, 6 runs (97 to 103 atoms): 644 to 1,365 s each on 16 vCPUs (AMD EPYC, Intel Xeon).", "a step, with no result, 4 runs: 88 to 173 s each on 16 vCPUs (AMD EPYC).", "r²SCAN+rVV10 elastic constants in VASP, 6 runs (97 to 103 atoms): 708 to 1,649 s each on 16 vCPUs (AMD EPYC, Intel Xeon).", "HSE06 levels in VASP, 4 runs (97 to 103 atoms): 208 to 447 s each on 16 vCPUs (AMD EPYC).", "r²SCAN optical spectrum in VASP, 4 runs (97 to 103 atoms): 455 to 873 s each on 16 vCPUs (AMD EPYC, Intel Xeon)."]}